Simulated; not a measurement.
{"formula": "RbCoF3", "space_group": "Pm-3m", "property": "a calculation that gave no result", "of": "the optical frequencies, with the atoms that move in each", "method": {"name": "lattice dynamics at Γ, starting from the crystal as relaxed in vdW-DF3-opt2", "program": "VASP 6.6.1", "in_general": "The harmonic frequencies at the zone centre of the primitive cell are calculated in the ground state's own method and magnetic order, for a metal or an insulator. They leave out the longitudinal shift, anharmonicity and the rest of the zone, so they can't show that a crystal is stable. Against 15 or more crystals' measurements, r²SCAN's and HSE06's highest frequency was typically 2 or 3% off, more if soft. Our DFT code gives the force constants, or VASP the forces on displaced atoms, from which our own scripts take them. The scripts impose the crystal's symmetry and the acoustic sum rule, and find the modes."}, "notes": ["Its times may leave out other runs that it had begun."], "structure": {"cell": {"a": 4.111}, "sites": [["Rb", "1a", 0, 0, 0], ["Co", "1b", 0.5, 0.5, 0.5], ["F", "3c", 0, 0.5, 0.5]], "relaxed_in": "vdW-DF3-opt2", "starting_structure": "a calculated one from the Materials Cloud three-dimensional crystals database, as copied in the data set Massive Atomic Diversity"}, "notes_on_the_results": {"notes": ["VASP's electrons settled in a metallic state, which needn't be their lowest."]}, "run_times": {"this_calculation": ["VASP, vdW-DF3-opt2 forces in one displaced cell for Γ phonons (10 atoms, 7×7×7 k-mesh, spin-polarised): 9.2 min on 16 vCPUs (AMD EPYC).", "VASP, vdW-DF3-opt2 forces in one displaced cell for Γ phonons, unfinished (10 atoms, 7×7×7 k-mesh, spin-polarised): 20 min on 16 vCPUs (AMD EPYC).", "Together these used 7.8 vCPU-hours."]}}